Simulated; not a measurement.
{"formula": "La2Ir2Zn", "space_group": "Immm", "property": "relaxed structure and formation energy", "method": {"name": "r²SCAN", "program": "our DFT code", "known_error": "On alloys and other crystals with few anions or none in our tests, it missed measured formation enthalpies by 0.05 eV per atom and volumes by 1.5% on average. Its competing phases and elements may have used any of our builds. Put on one zero, their energies agreed within 0.13 meV per atom in nine of ten, but about one magnetic run in fifty ended in another state."}, "notes": ["A learned potential took the relaxation's first steps, and DFT finished it. No distortion of lower symmetry was looked for, except any that an order of spins or orbitals brings, so the crystal may be unstable against one.", "The values with spin–orbit coupling rest on a further run, with no atom moved. All the others leave it out. In our tests on six compounds, our DFT code and VASP differed by 0.01 eV per atom on average in the coupling's effect on the formation energy.", "The hull is built from a list of measured and predicted phases of these elements, in the same method. Most of those were relaxed by a learned potential and then loosely by DFT, which in a few left the potential's cell as it was.", "In our tests the cohesive energies of 22 transition metals missed by 0.4 eV per atom on average, and a compound carries its elements' errors in proportion.", "The states at the Fermi level are averaged over about 0.1 eV.", "The formation energy is relative to double hcp La, fcc Ir and hcp Zn."], "structure": {"cell": {"a": 4.29, "b": 5.946, "c": 8.638}, "sites": [["La", "4i", 0, 0, 0.3044], ["Ir", "4g", 0, 0.2518, 0], ["Zn", "2b", 0, 0.5, 0.5]], "relaxed_in": "r²SCAN", "before_relaxation": {"source": "a calculated one from the Alexandria database", "space_group": "Immm", "cell": {"a": 4.324, "b": 5.972, "c": 8.65}, "sites": [["La", "4i", 0, 0, 0.3025], ["Ir", "4g", 0, 0.2564, 0], ["Zn", "2b", 0, 0.5, 0.5]]}}, "values": {"formation_energy_eV_per_atom": -0.72, "energy_above_hull_meV_per_atom": 11, "cohesive_energy_eV_per_atom": 5.44, "band_gap_eV": 0.0, "states_at_fermi_level_per_eV_per_atom": 0.65, "unenhanced_sommerfeld_coefficient_mJ_per_K2_per_mol_of_atoms": 1.53, "density_g_per_cm3": 10.97, "volume_Å3_per_atom": 22.03, "magnetic_order": "none", "formation_energy_with_spin_orbit_eV_per_atom": -0.705, "band_gap_with_spin_orbit_eV": 0.0, "states_at_fermi_level_with_spin_orbit_per_eV_per_atom": 0.69, "dimensions_of_bonding": 3, "is_polar": false, "nearest_neighbours_Å": {"Ir–Zn": 2.62, "La–Ir": 3.03}, "neighbours": {"La": "6 Ir (2 at 3.03 and 4 at 3.10 Å), 5 La (1 at 3.38 and 4 at 3.78 Å) and 4 Zn (2 at 3.39 and 2 at 3.42 Å)", "Ir": "2 Zn at 2.62 Å (110° apart), 2 Ir at 2.95 and 2.99 Å and 6 La (2 at 3.03 and 4 at 3.10 Å)", "Zn": "4 Ir at 2.62 Å and 8 La (4 at 3.39 and 4 at 3.42 Å) [icosahedron]"}, "lowest_mixture_of_other_formulas": [{"formula": "LaIrZn", "space_group": "Pnma", "share_of_atoms": 0.6, "formation_energy_eV_per_atom": -0.681, "structure_is_by_analogy": true}, {"formula": "LaIr", "space_group": "P6_3/mmc", "share_of_atoms": 0.4, "formation_energy_eV_per_atom": -0.8, "structure_is_from": "Alexandria"}], "energy_above_that_mixture_meV_per_atom": 9}, "notes_on_the_results": {"notes": ["The crystal lies 11 meV per atom above another structure of this formula, one from OQMD in space group C2/c. That structure has a formation energy of −0.731 eV per atom and 22.2 Å³ per atom, and is listed with 10 atoms in its primitive cell. On its own mesh of k-points, that structure's gap is zero in r²SCAN.", "No lower state came from starting with parallel or opposed spins."]}, "run_times": {"relaxation_and_ground_state": ["The learned potential PET-MAD, first guess at the structure, which DFT may not use (5 atoms): 14 s on 4 vCPUs (AMD EPYC).", "Our DFT code, r²SCAN single point, 11 runs: from 9 s (5 atoms, 256 k-points, light settings) to 38 s (10 atoms, 128 k-points, spin-polarised, light settings) on 4 vCPUs (Intel Xeon), summing to 4.0 min.", "Our DFT code, r²SCAN relaxation (5 atoms, 432 k-points, 6 steps): 26 s on 4 vCPUs (Intel Xeon).", "Our DFT code, r²SCAN single point with band energies (5 atoms, 576 k-points, bands at 322 k-points): 29 s on 4 vCPUs (Intel Xeon).", "Our DFT code, r²SCAN single point with density of states (5 atoms, 256 k-points, 2,048-point k-mesh for the density of states): 28 s on 4 vCPUs (Intel Xeon).", "Our DFT code, r²SCAN+SOC single point with density of states (5 atoms, 256 k-points, 2,048-point k-mesh for the density of states): 33 s on 16 vCPUs (Intel Xeon).", "Together these used 31 vCPU-minutes."]}}